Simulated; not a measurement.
{"formula": "C6H13Cl2Fe2NO11", "space_group": "Cc", "property": "band gap and magnetic moments under pressure", "method": {"name": "r²SCAN+U+rVV10 (U = 2.5 eV on Fe), from cells of slightly less and more volume with the shape and atoms relaxed, at 0 K", "program": "dft", "known_error": "In our tests of r²SCAN on nine mostly stiff crystals without moments, the gap's dE/d ln V was on average 1.0 eV from the measured one and its dE/dP 7 meV per GPa, though a soft crystal's error per GPa can be many times that, and those tests say nothing of a magnet's slopes."}, "notes": ["The remaining notes are on the crystal's structure and ground state.", "In our tests on oxides, the gap in r²SCAN with a U missed measured ones by 0.5 eV on average, and was about as often too wide as too narrow.", "r²SCAN+U+rVV10 can choose the wrong magnetic order, or give one to a crystal that really has none."], "caution": "Some of these results are doubtful; see the notes after them.", "values": {"gap_slope_with_pressure_meV_per_GPa": -28.5, "gap_slope_with_log_volume_eV": 0.53, "least_direct_gap_slope_with_log_volume_eV": 0.51, "log_moment_slope_with_log_volume": 0.02, "hydrostatic_bulk_modulus_GPa": 18.7}, "structure": {"cell": {"a": 9.024, "b": 14.482, "c": 12.971, "beta": 113}, "sites": [["N", "4a", 0.0027, 0.1112, 0.0004], ["H", "4a", 0.0353, 0.2426, 0.9464], ["H", "4a", -0.0108, 0.0725, 0.9306], ["H", "4a", 0.072, 0.0583, 0.3749], ["H", "4a", 0.1231, 0.1113, 0.0513], ["H", "4a", 0.161, 0.4273, 0.5591], ["H", "4a", 0.1924, 0.323, 0.4045], ["H", "4a", 0.2424, 0.2194, 0.3548], ["H", "4a", 0.2796, 0.3262, 0.3034], ["H", "4a", 0.3285, 0.5516, 0.5856], ["H", "4a", 0.389, 0.4217, 0.8404], ["H", "4a", 0.4469, 0.2588, 0.5464], ["H", "4a", 0.4403, 0.4223, 0.5416], ["H", "4a", 0.3909, 0.4873, 0.6931], ["Fe", "4a", 0.0325, 0.2988, 0.6205], ["Fe", "4a", 0.4083, 0.0395, 0.8999], ["C", "4a", 0.0589, 0.4296, 0.7912], ["C", "4a", 0.1655, 0.1677, 0.7912], ["C", "4a", 0.2804, 0.2906, 0.3778], ["C", "4a", 0.2905, 0.1833, 0.7399], ["C", "4a", 0.3783, 0.0847, 0.2238], ["C", "4a", 0.4462, 0.2916, 0.4706], ["O", "4a", 0.0374, 0.2124, 0.7512], ["O", "4a", 0.0615, 0.3902, 0.5222], ["O", "4a", 0.098, 0.4788, 0.8774], ["O", "4a", 0.1526, 0.3908, 0.755], ["O", "4a", 0.202, 0.1101, 0.8698], ["O", "4a", 0.255, 0.2424, 0.6627], ["O", "4a", 0.2837, 0.0419, 0.2553], ["O", "4a", 0.3356, 0.4881, 0.6107], ["O", "4a", 0.3401, 0.1392, 0.1416], ["O", "4a", 0.4153, 0.1359, 0.7794], ["O", "4a", 0.4649, 0.4668, 0.8345], ["Cl", "4a", 0.344, 0.065, 0.5079], ["Cl", "4a", 0.3815, 0.307, 0.9923]], "relaxed_in": "r²SCAN+U+rVV10 (U = 2.5 eV on Fe)", "starting_structure": "a measured one from the Crystallography Open Database"}, "ground_state": {"method": "r²SCAN+U+rVV10", "program": "dft", "energy_above_hull_meV_per_atom": 101, "band_gap_eV": 2.72, "magnetic_order": "ferrimagnetic"}, "notes_on_the_results": {"notes": ["With 2% less and more volume (steps of 0.02 in ln V), and the shape and atoms relaxed, in the same magnetic order, the pressure changes by +0.40 and −0.35 GPa, which is a bulk modulus of 18.7 GPa. Each 1% of volume changes a by 0.60%, b by 0.30% and c by 0.23%, and the angles too.", "The r²SCAN+U+rVV10 gap changes by −11 meV when squeezed and by +11 meV when stretched, so dE/d ln V is 0.53 eV and dE/dP is −28.5 meV per GPa.", "The least direct gap changes by −10 meV when squeezed and by +10 meV when stretched, so its dE/d ln V is 0.51 eV and its dE/dP is −27.3 meV per GPa.", "The integral of the spin density's size, which is 0.28 μB per atom, changes by −0.03% when squeezed and by +0.03% when stretched, so d ln m/d ln V is 0.02.", "A slope of under 1 eV in the volume is within the method's error, so even its sign is unsure.", "The remaining notes are on the crystal's structure and ground state.", "Its opposed Fe moments are equal, as in an antiferromagnet, and it counts as ferrimagnetic only because no symmetry relates their sites."]}, "run_times": {"this_property": ["r²SCAN+U+rVV10 relaxation in a fixed cell, 7 runs (70 atoms, 63 k-points, spin-polarised): from 3.2 min (1 step) to 11 min (8 steps) on 16 vCPUs (Intel Xeon), summing to 50 min.", "r²SCAN+U+rVV10 single point with band energies, 3 runs (70 atoms, 63 k-points, bands at 34 k-points, spin-polarised): 3.0 to 3.5 min each on 16 vCPUs (Intel Xeon), summing to 9.9 min.", "Together these used 16 vCPU-hours."]}}